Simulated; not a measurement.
{"formula": "AgMn3(CO3)4", "space_group": "R32", "property": "magnetic ground state among collinear orders", "method": {"name": "r²SCAN+U (U = 1.7 eV on Mn)", "program": "dft", "known_error": "On oxides and halides with a U in our tests, it told rightly whether a magnet has a net moment or is an antiferromagnet in 158 of 184, missed measured ordered moments by 0.3 μB on average, and gave an order to 10 of 11 that really have none. Its competing phases and elements may have used any of our builds. Put on one zero, their energies agreed within 0.13 meV per atom in nine of ten, but about one magnetic run in fifty ended in another state."}, "notes": ["The moments are spins alone, and a site's is that within a sphere whose radius is about 0.4 of its atom's shortest bond.", "A label such as O2 counts that element's sites, in the structure's order.", "The polarisation is averaged over about 0.1 eV."], "caution": "Some of these results are doubtful; see the notes after them.", "structure": {"cell": {"a": 9.689, "c": 7.974}, "sites": [["Ag", "3a", 0, 0, 0], ["Mn", "9d", 0.5355, 0, 0], ["C", "3b", 0, 0, 0.5], ["C", "9e", 0.4629, 0, 0.5], ["O", "9e", 0.5969, 0, 0.5], ["O", "9e", 0.8676, 0, 0.5], ["O", "18f", 0.0008, 0.2019, 0.8085]], "relaxed_in": "r²SCAN+U (U = 1.7 eV on Mn)", "starting_structure": "a calculated one from the Alexandria database"}, "values": {"magnetic_order": "ferromagnetic", "kind_of_order_is_decided_in_this_method": true, "net_moment_μB_per_formula_unit": 14.0, "magnetisation_T": 0.76, "site_moments_μB": {"Ag": -0.03, "Mn": 4.05, "O2": 0.04}, "spin_polarisation_at_fermi_level_percent": 100, "whole_band_gap_of_the_insulating_spin_eV": 4.15, "list_of_orders": [{"order": "parallel spins", "energy_meV_per_magnetic_atom": 0}, {"order": "spins opposed in 1/3 of the Mn–Mn pairs at 3.45 Å and 1/3 at 4.31 Å", "energy_meV_per_magnetic_atom": 17.2}, {"order": "spins opposed in none of the Mn–Mn pairs at 3.45 Å and 2/3 at 4.31 Å", "energy_meV_per_magnetic_atom": 18.9}, {"order": "spins opposed in half of the Mn–Mn pairs at 3.45 Å and half at 4.31 Å", "energy_meV_per_magnetic_atom": 20}, {"order": "spins opposed in all of the Mn–Mn pairs at 3.45 Å and 1/3 at 4.31 Å", "energy_meV_per_magnetic_atom": 48}]}, "ground_state": {"method": "r²SCAN+U", "program": "dft", "energy_above_hull_meV_per_atom": 14}, "notes_on_the_results": {"notes": ["By their coarse meshes of k-points, the list's energies can be several meV off.", "This is the lowest state found from 13 collinear starts. The list's distances and energies, per Mn, are from rougher runs with fewer k-points, on the structure relaxed from parallel spins. With the two compared states relaxed and with the full k-points, the best other state lies 7.1 meV per Mn higher. The list leaves out further states, from +25 up.", "The electrons with a U may settle in several states, and this is the lowest that a search found in this cell.", "The ground state's Fermi level lies about 0.3 eV below a gap of about 3.3 eV, with 1 hole between them for every 20 atoms. A functional without exact exchange, or a high symmetry, can spread out a carrier that the real crystal traps. It is a half-metal, with its gap in the minority spin.", "The crystal comes out as a metal with its U, which suits insulators: a U favours moments, and an order of charges or orbitals that would open a gap can be missed."]}}